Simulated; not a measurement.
{"material": "amorphous Ge₁₅Te₅₀S₃₅", "nominal_atomic_percent": {"Ge": 15.0, "S": 35.0, "Te": 50.0}, "how_its_cells_were_made": "A learned potential (a NEP) cooled 6 melts of about 100 atoms (starting temperature 1200 K) at 0.7 K/ps, under 0.3 GPa, and another, PET-MAD, annealed them. VASP, in r²SCAN+rVV10 without spin, then relaxed each glass's atoms and volume at 0 K. The melts were cooled under a load, which was chosen to bring six trial glasses near their measured densities. So fast a quench leaves more disorder than a real glass has, and the composition may really crystallise or unmix.", "caution": "Some of these results are doubtful; see the notes after them.", "cell": "Number 3 of 6. One cell's values scatter about the glass's.", "atoms_in_the_cell": {"Ge": 15, "S": 35, "Te": 50}, "structure": {"method": "A learned potential's quench, last relaxed in r²SCAN+rVV10 by our DFT code.", "cubic_cell_side_angstrom": 14.732, "positions_angstrom": {"Ge": [[11.2, 12.96, 4.43], [3.65, 9.11, 3.14], [5.94, 7.61, 1.02], [7.82, 12.85, 4.25], [9.23, 7.7, 2.06], [6.65, 8.0, 4.22], [5.73, 0.86, 4.36], [5.84, 13.76, 1.44], [9.33, 5.96, 4.99], [1.23, 4.23, 7.39], [12.07, 1.52, 3.86], [12.36, 7.5, 3.59], [4.38, 2.68, 6.93], [0.69, 9.22, 2.88], [14.39, 4.4, 4.2]], "S": [[7.55, 6.99, 5.95], [3.67, 13.43, 1.04], [2.15, 2.4, 6.56], [9.21, 5.6, 2.82], [14.41, 9.87, 1.05], [11.21, 0.21, 5.44], [1.18, 3.32, 3.04], [4.93, 9.16, 4.99], [3.86, 14.38, 4.65], [0.49, 5.67, 5.83], [8.06, 7.66, 0.15], [6.16, 12.16, 2.97], [2.19, 10.75, 3.57], [9.59, 12.8, 2.91], [6.35, 1.06, 2.21], [13.38, 5.73, 2.68], [12.91, 3.06, 5.24], [9.41, 3.97, 5.93], [4.91, 9.56, 1.33], [10.57, 2.42, 2.48], [2.14, 7.5, 2.74], [11.13, 7.24, 5.44], [11.33, 8.39, 1.76], [5.47, 2.96, 4.97], [4.88, 6.41, 14.24], [5.04, 0.93, 8.04], [7.49, 14.72, 5.42], [8.25, 9.24, 3.3], [14.5, 3.76, 9.0], [13.84, 8.94, 4.46], [2.57, 5.36, 8.76], [7.98, 11.23, 5.77], [6.99, 13.62, 14.28], [5.8, 6.43, 2.89], [13.13, 12.6, 3.42]], "Te": [[9.93, 2.0, 10.94], [14.33, 3.0, 0.99], [7.91, 10.2, 9.28], [8.6, 2.24, 14.11], [3.58, 14.66, 11.94], [2.14, 13.64, 8.07], [10.64, 0.75, 0.64], [11.09, 13.85, 12.32], [6.87, 5.24, 10.93], [0.27, 13.36, 13.97], [4.18, 10.98, 12.39], [4.78, 5.13, 7.76], [9.67, 13.02, 10.01], [12.47, 3.2, 13.24], [5.7, 8.61, 8.65], [1.79, 10.56, 14.33], [6.7, 11.31, 13.57], [5.5, 7.67, 11.25], [13.26, 5.63, 11.86], [2.84, 3.94, 12.72], [12.12, 11.34, 13.3], [14.02, 7.35, 13.93], [13.54, 11.44, 7.21], [13.66, 0.87, 9.1], [3.54, 2.28, 10.57], [7.49, 1.58, 9.51], [1.15, 1.43, 14.0], [0.43, 13.29, 5.94], [11.17, 1.9, 8.44], [3.79, 11.35, 8.19], [10.65, 9.31, 12.23], [8.1, 4.44, 8.02], [9.53, 5.93, 11.39], [7.22, 12.51, 7.95], [1.08, 13.52, 11.24], [4.2, 2.8, 0.09], [11.55, 9.13, 9.58], [10.77, 11.27, 6.33], [1.86, 7.88, 13.11], [1.78, 9.48, 8.47], [7.05, 13.76, 10.72], [10.26, 4.51, 14.22], [6.41, 4.45, 14.68], [12.3, 4.94, 8.56], [13.51, 0.05, 2.24], [9.72, 6.76, 8.67], [12.92, 12.93, 9.59], [13.74, 7.43, 9.31], [1.26, 10.0, 11.16], [2.72, 0.27, 2.63]]}}, "density": {"method": "The volume that VASP's r²SCAN+rVV10 gave after the learned potential's quench.", "known_error": "It was about 4% under the measured density in 32 chalcogenide glasses and films.", "g_per_cm3": 4.46}, "thermal_conductivity": {"method": "Calculated by the harmonic theory of Allen and Feldman, in r²SCAN+rVV10 without spin, by our plane-wave PAW DFT code. That relaxed the cell's atoms again at its volume, to 0.003 eV/Å, and found its force constants by perturbation theory, at 300 eV and Γ. They were interpolated to 4×4×4 wavevectors, with the long-ranged forces of the Born charges. A mode's diffusivity sums its couplings to the others by the heat flux, and we gave that sum's delta function a Gaussian's standard deviation of 0.4 meV, which is four spacings of the lower half of the modes. The modes have Bose–Einstein statistics, and the structure is frozen at every temperature. Anharmonicity, the long free paths of sound waves, any electrons' heat and a film's interfaces are left out.", "known_error": "It usually reads low, and it failed its check on changes. For about 35 chalcogenide glasses and films at room temperature, it gave a median of about 0.75 of the measured value, and 0.6 to 1.15 for eight in ten. Most bulk selenides read about 0.7, as did Ge₂Sb₂Te₅, the best-measured film, while one laboratory's films and two Te-rich glasses mostly read high. It followed the changes among bulk Ge–Ga–Se glasses, but among like tellurides it did worse than assuming none. Other temperatures are unchecked, and many such glasses soften or crystallise below 600 K.", "cautions": ["Some of these results are doubtful; see the notes after them."], "at_300_k_w_per_m_k": 0.149, "along_x_y_and_z_at_300_k_w_per_m_k": [0.192, 0.13, 0.126], "by_temperature_w_per_m_k": {"100 K": 0.133, "150 K": 0.142, "200 K": 0.146, "250 K": 0.148, "300 K": 0.149, "400 K": 0.151, "500 K": 0.152, "600 K": 0.152}, "notes_on_the_results": {"cautions": ["In this cell, some interpolated modes away from Γ are imaginary, and are left out."]}}, "dielectric_response": {"method": "Perturbation theory in r²SCAN+rVV10 by our DFT code, on one shifted k-point, with the ions' part from the harmonic modes at Γ. One soft mode can dominate that part in a cell.", "known_error": "These weren't checked against measurements, and defect levels in a quenched cell's gap can inflate them. In 99 chalcogenide cells the electronic constant was a median 6% above that of a method in VASP, and the static one 9%. In this cell, the program warned that the k-points may be too few for this response.", "electronic_dielectric_constant": 10.2, "static_dielectric_constant": 20.1, "mean_born_charges_e": {"Ge": 2.91, "S": -1.82, "Te": 0.4}}, "notes_on_the_results": {"caution": ["Some or all of this glass's cells have partly unmixed, into domains about as wide as a cell. So the values can depend on the cell's size, and needn't be a uniform glass's. "]}, "run_times": ["r²SCAN+rVV10 relaxation, perturbation theory with a field and Allen–Feldman sums in our DFT code (100 atoms): 1,009 s on 16 vCPUs (AMD EPYC)."]}